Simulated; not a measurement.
{"formula": "C10H12N4O4", "space_group": "P2_1", "property": "band gap", "method": {"name": "HSE06, without phonons or spin–orbit coupling, but for the values that name the coupling", "program": "dft", "known_error": "In our tests on crystals of molecules or rare-gas atoms, HSE06's gap was 2 to 4.6 eV narrower than our G₀W₀'s and 3.8 narrower than one measured band gap, though 0.3 above one edge of absorption."}, "notes": ["HSE06's band edges were sought on its k-mesh, at points where the ground state's bands lie at or near their edges, and where its own levels pointed to a narrower gap. So a place that symmetry doesn't fix is usually taken from those bands, and is only rough.", "Coordinates of k are in the reciprocal axes of the conventional cell."], "values": {"band_gap_eV": 4.76, "gap_type": "indirect", "valence_top_at": "zone-boundary point k = (0.5, 0, −0.5)", "conduction_bottom_at": "near k = (0.5, 0.33, 0)", "least_direct_gap_eV": 4.8, "least_direct_gap_at": "zone-boundary point k = (0.5, 0, 0)", "band_gap_with_spin_orbit_eV": 4.76}, "structure": {"cell": {"a": 4.883, "b": 9.269, "c": 11.198, "beta": 92.27}, "sites": [["C", "2a", 0.0145, 0, 0.3144], ["C", "2a", 0.0174, 0.6462, 0.0508], ["C", "2a", 0.1179, 0.5906, 0.5902], ["C", "2a", 0.2144, 0.4775, 0.7795], ["C", "2a", 0.2535, 0.8307, 0.693], ["C", "2a", 0.2974, 0.6816, 0.2102], ["C", "2a", 0.3336, 0.6783, 0.6629], ["C", "2a", 0.3677, 0.8328, 0.0338], ["C", "2a", 0.4036, 0.264, 0.6634], ["C", "2a", 0.433, 0.7929, 0.1542], ["H", "2a", 0.0308, 0.1634, 0.4543], ["H", "2a", 0.0313, 0.4295, 0.2203], ["H", "2a", 0.1027, 0.9008, 0.3513], ["H", "2a", 0.0801, 0.7724, 0.9017], ["H", "2a", 0.156, 0.0943, 0.9952], ["H", "2a", 0.1451, 0.4698, 0.8707], ["H", "2a", 0.1749, 0.0611, 0.2725], ["H", "2a", 0.2263, 0.8925, 0.6098], ["H", "2a", 0.2973, 0.5544, 0.4383], ["H", "2a", 0.2847, 0.2859, 0.5823], ["H", "2a", 0.4182, 0.88, 0.7483], ["H", "2a", 0.4753, 0.1822, 0.385], ["O", "2a", 0.0047, 0.8287, 0.7558], ["O", "2a", 0.2348, 0.4968, 0.5067], ["O", "2a", 0.385, 0.5994, 0.7737], ["O", "2a", 0.4775, 0.9244, 0.972], ["N", "2a", 0.0857, 0.6056, 0.1598], ["N", "2a", 0.1431, 0.7515, 0.9901], ["N", "2a", 0.3765, 0.345, 0.7628], ["N", "2a", 0.4036, 0.6642, 0.3239]], "relaxed_in": "r²SCAN+rVV10", "starting_structure": "a measured one from the Crystallography Open Database"}, "ground_state": {"method": "r²SCAN+rVV10", "program": "dft", "energy_above_hull_meV_per_atom": 222, "band_gap_eV": 3.92, "magnetic_order": "none"}, "notes_on_the_results": {"notes": ["Spin–orbit coupling doesn't change the gap in r²SCAN on this structure, and so is taken not to change HSE06's.", "The remaining notes are on the crystal's structure and ground state.", "Another structure of this formula, a measured one (COD 1571264) in space group Ibam, made of separate C₅H₆O₂N₂ molecules, lies 67 meV per atom below the crystal."]}, "run_times": {"this_property": ["HSE06 single point with band energies (60 atoms, 12 k-points, bands at 9 k-points): 58 s on 16 vCPUs (Intel Xeon).", "r²SCAN single point, 2 runs (60 atoms): 7 s (20 k-points) and 35 s (72 k-points) on 16 vCPUs (Intel Xeon).", "r²SCAN single point with band energies, 2 runs (60 atoms, 20 k-points): 39 s (bands at 31 k-points) and 69 s (bands at 75 k-points) on 16 vCPUs (Intel Xeon).", "r²SCAN+SOC single point with band energies (60 atoms, 20 k-points, with a search for the band edges over many further k-points): 4.2 min on 16 vCPUs (Intel Xeon).", "Together these used 2.0 vCPU-hours.", "Of these, the runs added for a study of the band edges with spin–orbit coupling (methods run: r²SCAN, r²SCAN+SOC) used 1.8 vCPU-hours.", "A calculation may also rest on runs that weren't added for it."]}}